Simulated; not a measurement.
{"formula": "Ni3Sn4", "space_group": "C2/m", "property": "orbital make-up of the electronic states", "method": {"name": "r²SCAN, with Löwdin's projections of the states", "program": "our DFT code", "known_error": "In our tests on 61 crystals, our DFT code and VASP agreed within 0.05 eV on a centre and 1 point on a share nine times in ten, but another choice of orbitals often changes a share by 10 to 60% of itself, and typically moves a centre by 0.1 eV, or by 0.3 for an early metal's d and 0.7 for a metal's p."}, "notes": ["Our DFT code projects the states on free atoms' orbitals, made orthogonal by Löwdin's method, and our own script averages over energy, so counts and shares are approximate.", "A shell's centre is the mean energy of the middle 80% of its filled states, over all its element's atoms, and its marks are the means around their 10% and 90% points. Its count includes its share of the bonds, so a formally empty shell has one too.", "Energies are from the Fermi level, and states are counted down to −12 eV, or −17 for Sn 5s and Sn 5p. A shell may have gaps between its marks, so its centre is a mean and needn't be a level. Weight in a distant band can pull a mark far out, and the centre too.", "Densities of states are of both spins, and are converged to about 5%, except beside narrow peaks and in dips. Those at the Fermi level are averaged over about 0.1 eV, so beside a steep edge they take in its tail.", "The rest of the states lies in shells that aren't named, such as most elements' outer s, or in no orbital, as between the atoms. Most metals' empty p shells aren't projected on, so their neighbours' counts and shares take in part of that weight.", "These states are calculated without spin–orbit coupling, which would split Sn 5p.", "The remaining notes are on the crystal's structure and ground state.", "r²SCAN puts grey tin, the reference for Sn, about 0.1 eV per atom too far below white tin, the metal (against the real difference in Mehl et al., arXiv:2010.07168). So a metal's formation energy can be about 0.1 eV too high for each Sn atom, as our fit to measured intermetallics also finds, with a wide scatter. That changes its energy above the hull only where elemental Sn is a competing phase."], "values": {"filled_shells": {"Ni 3d": {"electrons_per_atom": 8.9, "centre_eV": -2.04, "lower_mark_eV": -3.4, "upper_mark_eV": -1.0}, "Sn 5s": {"electrons_per_atom": 1.5, "centre_eV": -7.53, "lower_mark_eV": -10.5, "upper_mark_eV": -2.9}, "Sn 5p": {"electrons_per_atom": 2.7, "centre_eV": -3.66, "lower_mark_eV": -8.3, "upper_mark_eV": -0.8}}, "states_at_the_fermi_level_per_eV_per_atom": 0.39, "mean_states_per_eV_per_atom_in_ranges_from_the_fermi_level": {"−1.5 to 0 eV": 0.93, "−0.3 to 0 eV": 0.47, "0 to 0.3 eV": 0.33, "0 to 1.5 eV": 0.33}, "shares_at_the_fermi_level_percent": {"Ni 3d": 43, "Sn 5p": 43, "Sn 5s": 8, "the rest": 6}, "states_at_the_fermi_level_per_eV_per_atom_of_its_element": {"Ni 3d": 0.39, "Sn 5s": 0.057, "Sn 5p": 0.29}}, "structure": {"cell": {"a": 12.183, "b": 4.059, "c": 5.2, "beta": 105.06}, "sites": [["Ni", "2a", 0, 0, 0], ["Ni", "4i", 0.2154, 0, 0.3364], ["Sn", "4i", 0.1722, 0, 0.8128], ["Sn", "4i", 0.4274, 0, 0.6864]], "relaxed_in": "r²SCAN", "starting_structure": "a measured one from the Crystallography Open Database"}, "ground_state": {"method": "r²SCAN", "program": "our DFT code", "energy_above_hull_meV_per_atom": 7, "magnetic_order": "none"}, "notes_on_the_results": {"notes": ["Within 1.5 eV of the Fermi level the density of states, per eV and atom and averaged over about 0.1 eV, is highest (2.08) at the lower end of that range. Within 1.5 eV of the Fermi level it is lowest (0.28) at +0.35 eV."]}, "run_times": {"this_property": ["Our DFT code, r²SCAN single point with density of states (7 atoms, 567 k-points, 3,757-point k-mesh for the density of states): 55 s on 16 vCPUs (Intel Xeon)."]}}